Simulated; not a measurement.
{"formula": "ErNiC2", "space_group": "Amm2", "property": "plasma frequency and Fermi velocity", "method": {"name": "r²SCAN", "program": "Our DFT code and BoltzTraP2 26.3.1", "known_error": "In our tests on 28 metals, its plasma frequencies missed the measured ones by 13% in the median and were mostly too high, most of all in the magnets Fe and FeSn, at 1.7 and 2.6 times the measured."}, "notes": ["BoltzTraP2 interpolated the bands from 660 irreducible k-points. The sums over the Fermi surface are at 300 K, without spin–orbit coupling. The plasma frequency is Drude's, unscreened. All electrons are taken to have one mean free path λ, which isn't calculated. Correlations that make electrons heavier are left out.", "The remaining notes are on the crystal's structure and ground state.", "Er is calculated as trivalent, with its 4f electrons held in the core, so their moment and levels are left out. Its PAW file is pslibrary's, regenerated with an added f projector that was set by agreement with VASP."], "values": {"plasma_frequency_eV": 3.3, "rms_fermi_velocity_1e5_m_per_s": 4.49, "resistivity_times_mean_free_path_1e-16_ohm_m2": 21.1, "lowest_plasma_frequency_eV": 1.89, "highest_plasma_frequency_eV": 4.76, "resistivity_times_mean_free_path_along_best_axis_1e-16_ohm_m2": 10.0, "resistivity_times_mean_free_path_along_worst_axis_1e-16_ohm_m2": 63.8}, "structure": {"cell": {"a": 3.528, "b": 4.468, "c": 5.947}, "sites": [["Er", "2a", 0, 0, 0], ["Ni", "2b", 0.5, 0, 0.3907], ["C", "4e", 0.5, 0.1532, 0.7002]], "relaxed_in": "r²SCAN", "starting_structure": "a calculated one from the Materials Project"}, "ground_state": {"method": "r²SCAN", "program": "our DFT code", "energy_above_hull_meV_per_atom": 0, "magnetic_order_without_4f_moments": "none"}, "notes_on_the_results": {"notes": ["The plasma frequency is 4.76 eV along a, 2.53 along b and 1.89 along c, with a root mean square of 3.30.", "The resistivity times λ is 10.0 × 10⁻¹⁶ Ω m² along a, 36.8 along b and 63.8 along c, with a harmonic mean of 21.1."]}, "run_times": {"this_property": ["Our DFT code, r²SCAN single point with band energies, 3 runs (4 atoms, 972 k-points): from 13 s (bands at 256 k-points) to 17 s (bands at 660 k-points) on 4 vCPUs (AMD EPYC), summing to 45 s.", "BoltzTraP2, band interpolation and Boltzmann transport, 2 runs (4 atoms, 2 bands): 3 s (256 irreducible k-points) and 4 s (660 irreducible k-points) on 4 vCPUs (AMD EPYC).", "Together these used 3.5 vCPU-minutes."]}}